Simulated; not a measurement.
{"formula": "CoZrF6", "space_group": "R-3", "property": "electric field gradients and quadrupole couplings", "method": {"name": "r²SCAN+U (U = 2.3 eV on Co)", "program": "dft", "known_error": "In our tests on 74 crystals, none a known magnet or with a U, 83 quadrupole couplings lay typically 10% from the measured ones, but small ones can be far off, and in four salts with nearly degenerate d orbitals Fe's Mössbauer splittings were mostly 1.6 to 3 times too large."}, "notes": ["The gradients are for atoms at rest. Vzz is the tensor's principal value of largest size. A coupling is the size of eQVzz/h, for the isotope's tabulated quadrupole moment Q (Stone, IAEA, INDC(NDS)-0833, 2021).", "The gradients are those of the magnetic state, whose order, uneven filling of the orbitals or slight distortion can give a site a gradient or an asymmetry that the structure's symmetry forbids. Where it makes a site's atoms differ, the largest is given. An NQR line leaves out the hyperfine field of that order, which would split it.", "The remaining notes are on the crystal's structure and ground state.", "In our tests on five chlorides and bromides, the gap in r²SCAN with a U was up to 1.5 eV too narrow. We have tested no fluoride, whose gap may be several eV too narrow.", "r²SCAN+U can choose the wrong magnetic order, or give one to a crystal that really has none."], "caution": "The crystal's structure or ground state is in some doubt; see the notes after the results.", "values": {"sites": {"Co": {"Vzz_1e21_V_per_m2": 9.21, "asymmetry": 0.0, "Vzz_axis": "along c", "isotope": "59Co", "quadrupole_coupling_size_MHz": 93.5, "highest_NQR_line_MHz": 20.0}, "Zr": {"Vzz_1e21_V_per_m2": -0.26, "asymmetry": 0.03, "isotope": "91Zr", "quadrupole_coupling_size_MHz": 1.1, "highest_NQR_line_MHz": 0.331}, "F": {"Vzz_1e21_V_per_m2": 6.81, "asymmetry": 0.04}}}, "structure": {"cell": {"a": 5.483, "c": 13.909}, "sites": [["Co", "3a", 0, 0, 0], ["Zr", "3b", 0, 0, 0.5], ["F", "18f", -0.0773, 0.2589, 0.9169]], "relaxed_in": "r²SCAN+U (U = 2.3 eV on Co)", "starting_structure": "a calculated one from the Open Quantum Materials Database"}, "ground_state": {"method": "r²SCAN+U", "program": "dft", "energy_above_hull_meV_per_atom": 21, "magnetic_order": "antiferromagnetic"}, "notes_on_the_results": {"notes": ["By Löwdin's projections, Co's d orbitals hold 7.16 electrons, and dxy + dx²−y² − (dxz + dyz)/2 − dz² is +0.34, with z along the axis of Vzz. These counts move charge from anions to cations, so they compare only between sites with like neighbours, and to about 0.03 electron. A positive imbalance makes Vzz more positive, but uneven p orbitals, which aren't counted, often outweigh it.", "The remaining notes are on the crystal's structure and ground state.", "The crystal's relaxation moved far from the starting structure.", "The electrons with a U may settle in several states, and this is the lowest that a search found in this cell."]}, "run_times": {"this_property": ["r²SCAN+U single point with electric field gradients (16 atoms, 200 k-points, spin-polarised): 28 s on 16 vCPUs (AMD EPYC).", "r²SCAN+U single point (16 atoms, 200 k-points, spin-polarised): 33 s on 16 vCPUs (AMD EPYC).", "Together these used 16 vCPU-minutes."]}}